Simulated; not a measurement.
{"formula": "Ba2BiZnO6", "space_group": "Fm-3m", "property": "Bader charges", "method": {"name": "r²SCAN, with Bader's analysis of the density", "program": "our DFT code", "known_error": "In our tests on over 100 crystals, our DFT code's and VASP's mean charges of an element differed by 0.01 e in the median, and by about 0.3 e at most, in perchlorates, where our DFT code's match a calculation with all the electrons."}, "notes": ["A Bader charge is not an oxidation state: in a salt it's usually smaller, and in an alloy it also counts how the atoms share the space.", "Our own script averages the atoms' charges, and gives any maximum of the density on a bond between two like atoms of a non-metal or metalloid to those atoms.", "Electrons between the atoms, as in an electride, count as an atom's unless the density has a maximum there.", "The values leave out spin–orbit coupling.", "The remaining notes are on the crystal's structure and ground state.", "r²SCAN can give a metal moments that are too large, or that the real one lacks, and can choose the wrong order."], "caution": "The crystal's structure or ground state is in some doubt; see the notes after the results.", "structure": {"cell": {"a": 8.306}, "sites": [["Ba", "8c", 0.25, 0.25, 0.25], ["Bi", "4a", 0, 0, 0], ["Zn", "4b", 0.5, 0.5, 0.5], ["O", "24e", 0.2522, 0, 0]], "relaxed_in": "r²SCAN", "starting_structure": "a calculated one from the Open Quantum Materials Database"}, "values": {"mean_charges_e": {"Ba": 1.6, "Bi": 2.53, "Zn": 1.48, "O": -1.2}, "mean_basin_volumes_Å3": {"Ba": 22.1, "Bi": 12.0, "Zn": 8.1, "O": 13.2}}, "ground_state": {"method": "r²SCAN", "program": "our DFT code", "energy_above_hull_meV_per_atom": 69, "magnetic_order": "ferromagnetic"}, "notes_on_the_results": {"notes": ["The remaining notes are on the crystal's structure and ground state.", "The crystal's carriers and moments are those of holes in its anions' p bands. A functional without exact exchange spreads such holes too far, and so can a hybrid on the same symmetric structure. A real crystal would probably trap them, on single anions or in bonds between two, and not be a magnetic metal."]}, "run_times": {"this_property": ["Our DFT code, r²SCAN single point with Bader charges (10 atoms, 9×9×9 k-mesh, spin-polarised): 41 s on 4 vCPUs (Intel Xeon)."]}}